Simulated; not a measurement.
{"formula": "Pd3Cu2In", "space_group": "Cmmm", "property": "electric field gradients and quadrupole couplings", "method": {"name": "r²SCAN", "program": "dft", "known_error": "In our tests on 74 crystals, 83 quadrupole couplings of various elements lay typically 10% from the measured ones, and within 25% four times in five, though small ones can be far off."}, "notes": ["Spin–orbit coupling is left out, which can move the gradients at and beside In. In our tests it moved some heavy elements' by next to nothing, and Bi's in Bi₂Se₃ by over half."], "caution": "Some of these results are doubtful; see the notes after them.", "values": {"sites": null}, "structure": {"cell": {"a": 4.175, "b": 12.509, "c": 6.683}, "sites": [["Pd", "4k", 0, 0, 0.2264], ["Pd", "8n", 0, 0.3346, 0.2365], ["Cu", "2b", 0.5, 0, 0], ["Cu", "2c", 0.5, 0, 0.5], ["Cu", "4i", 0, 0.1693, 0], ["In", "4j", 0, 0.1569, 0.5]], "relaxed_in": "r²SCAN", "starting_structure": "a calculated one from the Alexandria database"}, "ground_state": {"method": "r²SCAN", "program": "dft", "energy_above_hull_meV_per_atom": 19, "magnetic_order": "none"}, "notes_on_the_results": {"notes": ["The gradients are for atoms at rest. Vzz is the tensor's principal value of largest size, in 10²¹ V/m², and η its asymmetry. C_Q is the size of eQVzz/h, for ⁶³Cu, which has spin 3/2 and Q = −220 mb (Stone, IAEA, INDC(NDS)-0833, 2021). A site's number counts its element's sites in the structure's order. None is given as a value, since a gradient at Cu didn't settle.", "At Cu1, Vzz = +0.36 along b and η = 0.35, so ⁶³Cu has C_Q = 1.91 MHz and its NQR line at 0.972 MHz. A coarser mesh of k-points changes it by 17%.", "At Cu2, Vzz = −2.11 along c and η = 0.41, so ⁶³Cu has C_Q = 11.2 MHz and its NQR line at 5.77 MHz.", "The gradient at Cu3 didn't settle, since its Vzz of about +0.23 changes by 0.07 on a coarser mesh of k-points.", "By Löwdin's projections, Cu1's d orbitals hold 9.78 electrons, and dxy + dx²−y² − (dxz + dyz)/2 − dz² is −0.01, with z along the axis of Vzz; Cu2's d orbitals hold 9.79 electrons, and dxy + dx²−y² − (dxz + dyz)/2 − dz² is −0.02, with z along the axis of Vzz. These counts move charge from anions to cations, so they compare only between sites with like neighbours, and to about 0.03 electron. A positive imbalance makes Vzz more positive, but uneven p orbitals, which aren't counted, often outweigh it.", "Vzz at other sites: Pd1 +2.92 (with η = 0.93, so of unsure sign), Pd2 +3.83, In −4.99.", "At another element's site that isn't called unsure, a coarser mesh of k-points may change the gradient by up to a quarter, or by 0.04 × 10²¹ V/m² where it is small."]}, "run_times": {"this_property": ["r²SCAN single point with electric field gradients (12 atoms, 1,050 k-points): 29 s on 16 vCPUs (AMD EPYC).", "r²SCAN single point with electric field gradients (12 atoms, 480 k-points): 52 s on 4 vCPUs (AMD EPYC).", "r²SCAN single point (12 atoms, 480 k-points): 73 s on 4 vCPUs (AMD EPYC).", "Together these used 16 vCPU-minutes."]}}